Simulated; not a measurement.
{"formula": "Lu2Ge2O7", "space_group": "P4_12_12", "property": "electric field gradients and quadrupole couplings", "method": {"name": "r²SCAN", "program": "dft", "known_error": "In our tests on 74 crystals, 83 quadrupole couplings of various elements lay typically 10% from the measured ones, and within 25% four times in five, though small ones can be far off."}, "notes": ["The gradients are for atoms at rest. Vzz is the tensor's principal value of largest size. A coupling is the size of eQVzz/h, for the isotope's tabulated quadrupole moment Q (Stone, IAEA, INDC(NDS)-0833, 2021). A site's number counts its element's sites in the structure's order.", "Spin–orbit coupling is left out, which can move the gradients at and beside Lu. In our tests it moved some heavy elements' by next to nothing, and Bi's in Bi₂Se₃ by over half.", "The remaining notes are on the crystal's structure and ground state.", "A real form can lie above another if it is made at high pressure or temperature. DFT can also misrank two forms, as r²SCAN puts rutile above anatase, and hcp Co above bcc.", "The gap in r²SCAN is typically 20 to 30% too narrow, by our tests."], "caution": "Some of these results are doubtful; see the notes after them.", "values": {"sites": {"Lu": {"Vzz_1e21_V_per_m2": 15.3, "asymmetry": 0.82, "isotope": "175Lu", "quadrupole_coupling_size_MHz": 1289, "highest_NQR_line_MHz": 257}, "Ge": {"Vzz_1e21_V_per_m2": -8.23, "asymmetry": 0.46, "isotope": "73Ge", "quadrupole_coupling_size_MHz": 39.0, "highest_NQR_line_MHz": 6.39}, "O1": {"Vzz_1e21_V_per_m2": 11.9, "asymmetry": 0.32, "Vzz_axis": "at 22° to its shortest bond (to Ge)", "isotope": "17O", "quadrupole_coupling_size_MHz": 7.35, "highest_NQR_line_MHz": 2.16}, "O2": {"Vzz_1e21_V_per_m2": 9.08, "asymmetry": 0.21, "Vzz_axis": "at right angles to c (towards a neighbouring Ge)", "isotope": "17O", "quadrupole_coupling_size_MHz": 5.62, "highest_NQR_line_MHz": 1.67}, "O3": {"Vzz_1e21_V_per_m2": 7.62, "asymmetry": 0.04, "Vzz_axis": "towards a neighbouring Ge", "isotope": "17O", "quadrupole_coupling_size_MHz": 4.72, "highest_NQR_line_MHz": 1.41}, "O4": {"Vzz_1e21_V_per_m2": 9.63, "asymmetry": 0.17, "Vzz_axis": "towards a neighbouring Ge", "isotope": "17O", "quadrupole_coupling_size_MHz": 5.96, "highest_NQR_line_MHz": 1.78}}}, "structure": {"cell": {"a": 6.726, "c": 12.235}, "sites": [["Lu", "8b", 0.1271, 0.3559, 0.1143], ["Ge", "8b", 0.101, 0.1496, 0.6322], ["O", "4a", 0.8045, 0.8045, 0], ["O", "8b", 0.0362, 0.0783, 0.871], ["O", "8b", 0.0646, 0.6624, 0.1793], ["O", "8b", 0.1429, 0.3216, 0.2938]], "relaxed_in": "r²SCAN", "starting_structure": "a calculated one from the Materials Project"}, "ground_state": {"method": "r²SCAN", "program": "dft", "energy_above_hull_meV_per_atom": 18, "magnetic_order": "none"}, "notes_on_the_results": {"notes": ["By Löwdin's projections, O1's p orbital along the axis of Vzz holds 1.49 electrons, and the two across it 1.79 each on average; O2's p orbital along the axis of Vzz holds 1.54 electrons, and the two across it 1.76 each on average; O4's p orbital along the axis of Vzz holds 1.53 electrons, and the two across it 1.76 each on average. These counts move charge from anions to cations, so they compare only between sites with like neighbours, and to about 0.03 electron. In our tests such counts followed large changes of a gradient, but not always those of about 10%.", "Where the asymmetry is near 1, Vzz's sign and axis say little.", "The remaining notes are on the crystal's structure and ground state.", "The crystal lies 18 meV per atom above another structure of this formula, one built by analogy with a form of Ho₂Ge₂O₇, in space group Fd-3m."]}, "run_times": {"this_property": ["r²SCAN single point with electric field gradients (44 atoms, 64 k-points): 24 s on 16 vCPUs (AMD EPYC).", "r²SCAN single point (44 atoms, 64 k-points): 41 s on 16 vCPUs (AMD EPYC).", "Together these used 17 vCPU-minutes."]}}